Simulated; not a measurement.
{"formula": "RbNi(CN)2Br", "space_group": "I4/mmm", "property": "altermagnetism and spin splitting", "method": {"name": "r²SCAN", "program": "dft", "known_error": "Its classing of a given order agreed with a second analysis for all 137 antiferromagnets in our tests, so it is as sure as the calculated order and structure."}, "notes": ["The remaining notes are on the crystal's structure and ground state.", "r²SCAN can choose the wrong magnetic order, or give one to a crystal that really has none."], "caution": "The crystal's structure or ground state is in some doubt; see the notes after the results.", "values": {"is_altermagnet": false, "largest_spin_moment_within_a_sphere_μB": 1.58}, "structure": {"cell": {"a": 7.068, "c": 11.517}, "sites": [["Rb", "4d", 0, 0.5, 0.25], ["Ni", "2a", 0, 0, 0], ["Ni", "2b", 0, 0, 0.5], ["C", "8h", 0.183, 0.183, 0], ["N", "8h", 0.2992, 0.2992, 0], ["Br", "4e", 0, 0, 0.2714]], "relaxed_in": "r²SCAN", "starting_structure": "a calculated one from the Materials Project"}, "ground_state": {"method": "r²SCAN", "program": "dft", "energy_above_hull_meV_per_atom": 178, "magnetic_order": "antiferromagnetic"}, "notes_on_the_results": {"notes": ["In the calculated order, spins are opposed in half of the Ni2–Ni2 pairs at 7.07 Å and in half at 7.62 Å. An element's sites are numbered as they come in the structure. The real crystal's pattern can be another.", "It isn't an altermagnet, since a translation takes one spin's atoms to the other's, which makes the two spins' bands the same at every k-point. None of the orders that were searched is one.", "The remaining notes are on the crystal's structure and ground state.", "Without a U, the gap in r²SCAN of a compound with moments on an open d shell can be several times too narrow."]}}